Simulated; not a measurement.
{"material": "amorphous Hf₂P₂O₉ on 4H-SiC", "family": "amorphous insulators on GaN and silicon carbide", "design": {"channel": "4H-SiC", "host": "P", "guest": "Hf", "share": 0.5, "nitrogen": 0}, "what": "one periodic stack of amorphous Hf₂P₂O₉ and 4H-SiC(0001), with two interfaces", "formula": "Hf16C120H24O84P16Si120", "method": "Quenched from the melt with the learned potential PET-MAD, and partly relaxed in r²SCAN with the channel's inner planes held. The barriers use this stack's line-up, HSE06 edges for the channel, and dielectric-dependent PBE0 edges for the vibrating glass. The channel is two mirrored halves, whose backs are capped with hydrogen and face each other across a gap.", "check_against_measurements": {"summary": "Barriers for holes were compared with 18 photoemission values from three groups, mostly of simple oxides on GaN. A change of insulator within one group's values was 0.63 eV off, against 1.03 eV for predicting no change, but among the metal oxides alone it was hardly better than predicting no change. Barriers for electrons failed the same check (1.6 eV off, no better than no change), and oxynitrides, the interface's own dipole and the other properties are unchecked.", "properties": {"barrier for holes": {"bar": "missed, with an error in a change of 0.63 eV, where 0.5 was allowed and predicting no change gives 1.03", "least_change_taken_as_resolved": "0.65 eV"}}, "failed": {"barrier for electrons": "an error in a change of 1.63 eV, against a bar of 0.50 and 1.60 for predicting no change"}}, "known_limit": "Against 12 measured cases on GaN and SiC, ten of this method's conduction edges were within about 0.8 eV, as often high as low. MgO's was about 3 eV too low, and that of an oxide of Al and Ti 1.5 eV too high. So a change in the barrier for electrons between insulators was no better than predicting none.", "caveats": ["By our own rule, a cell is partly crystallised if its cations' strongest Bragg peak is over half a perfect crystal's. Glassy ones have 0.15 to 0.4 of it, and some lie between.", "The hybrid's gaps of these glasses can miss those of real films by about 2 eV either way. Silica's is 9.9 eV against a measured 8.9 (Afanas'ev and Stesmans, 2000), and MgO's barriers on GaN are 2.3 eV for holes and 0.1 for electrons, against a measured 1.2 and 2.8 (Supardan and colleagues, 2019)."], "against_photoemission": "This very pair wasn't compared. In the check's Al₂Hf₂O₇ on 4H-SiC, the insulator's conduction edge over the channel's valence edge is 0.24 eV below one group's measured value, and the barrier for holes is 1.01 eV above one group's measured value. In the check's HfO₂ on 4H-SiC, the insulator's conduction edge over the channel's valence edge is 0.23 eV above one group's measured value, and the barrier for holes is 0.57 eV above one group's measured value. This design may miss by another amount.", "quench_ps": 13.8, "partly_crystallised": false, "strongest_bragg_peak_of_the_cations": 0.342, "barriers_ev": {"electrons": 3.047, "holes": 2.132}, "r2scan_gap_at_one_k_point_ev": 0.016, "largest_force_left_ev_angstrom": 0.085, "structure_from_learned_potential": {"lattice_angstrom": [[9.228, 5.328, 0.0], [-9.228, 5.328, 0.0], [0.0, 0.0, 48.421]], "sites_fractional": [["Si", 0.0028, 0.5012, 0.5648], ["Si", 0.1693, 0.84, 0.5669], ["Si", 0.9941, 0.0001, 0.5664], ["Si", 0.167, 0.335, 0.5642], ["Si", 0.3311, 0.6652, 0.5639], ["Si", 0.3362, 0.1676, 0.5666], ["Si", 0.4965, 0.4978, 0.5655], ["Si", 0.6682, 0.836, 0.5653], ["Si", 0.4973, 0.0013, 0.5672], ["Si", 0.6626, 0.3329, 0.5669], ["Si", 0.8325, 0.6662, 0.5678], ["Si", 0.8301, 0.1634, 0.5651], ["C", 0.1662, 0.6699, 0.5526], ["C", 0.3338, 0.0022, 0.5523], ["C", 0.1651, 0.1658, 0.5545], ["C", 0.3318, 0.4998, 0.5515], ["C", 0.4994, 0.8333, 0.5538], ["C", 0.4987, 0.3335, 0.5521], ["C", 0.6666, 0.6672, 0.5539], ["C", 0.832, 0.0001, 0.5515], ["C", 0.6659, 0.1669, 0.5535], ["C", 0.8343, 0.5006, 0.5543], ["C", 0.9979, 0.8344, 0.5543], ["C", 0.9979, 0.3317, 0.5526], ["Si", 0.1665, 0.6677, 0.5137], ["Si", 0.3337, 0.0007, 0.5141], ["Si", 0.1665, 0.1662, 0.5143], ["Si", 0.3332, 0.4997, 0.5132], ["Si", 0.4999, 0.8336, 0.5142], ["Si", 0.4996, 0.3328, 0.5139], ["Si", 0.6671, 0.6668, 0.5144], ["Si", 0.8331, 0.9998, 0.5133], ["Si", 0.666, 0.1667, 0.5144], ["Si", 0.8334, 0.5004, 0.5145], ["Si", 0.9994, 0.8335, 0.5146], ["Si", 0.9992, 0.3328, 0.5136], ["C", 0.1667, 0.5, 0.5011], ["C", 0.3333, 0.8333, 0.5011], ["C", 0.1667, 1.0, 0.5011], ["C", 0.3333, 0.3333, 0.5011], ["C", 0.5, 0.6667, 0.5011], ["C", 0.5, 0.1667, 0.5011], ["C", 0.6667, 0.5, 0.5011], ["C", 0.8333, 0.8333, 0.5011], ["C", 0.6667, 1.0, 0.5011], ["C", 0.8333, 0.3333, 0.5011], ["C", 0.0, 0.6667, 0.5011], ["C", 0.0, 0.1667, 0.5011], ["Si", 0.1667, 0.5, 0.462], ["Si", 0.3333, 0.8333, 0.462], ["Si", 0.1667, 1.0, 0.462], ["Si", 0.3333, 0.3333, 0.462], ["Si", 0.5, 0.6667, 0.462], ["Si", 0.5, 0.1667, 0.462], ["Si", 0.6667, 0.5, 0.462], ["Si", 0.8333, 0.8333, 0.462], ["Si", 0.6667, 1.0, 0.462], ["Si", 0.8333, 0.3333, 0.462], ["Si", 0.0, 0.6667, 0.462], ["Si", 0.0, 0.1667, 0.462], ["C", 0.1667, 0.6667, 0.4489], ["C", 0.3333, 0.0, 0.4489], ["C", 0.1667, 0.1667, 0.4489], ["C", 0.3333, 0.5, 0.4489], ["C", 0.5, 0.8333, 0.4489], ["C", 0.5, 0.3333, 0.4489], ["C", 0.6667, 0.6667, 0.4489], ["C", 0.8333, 0.0, 0.4489], ["C", 0.6667, 0.1667, 0.4489], ["C", 0.8333, 0.5, 0.4489], ["C", 0.0, 0.8333, 0.4489], ["C", 0.0, 0.3333, 0.4489], ["Si", 0.1667, 0.6667, 0.4099], ["Si", 0.3333, 0.0, 0.4099], ["Si", 0.1667, 0.1667, 0.4099], ["Si", 0.3333, 0.5, 0.4099], ["Si", 0.5, 0.8333, 0.4099], ["Si", 0.5, 0.3333, 0.4099], ["Si", 0.6667, 0.6667, 0.4099], ["Si", 0.8333, 0.0, 0.4099], ["Si", 0.6667, 0.1667, 0.4099], ["Si", 0.8333, 0.5, 0.4099], ["Si", 0.0, 0.8333, 0.4099], ["Si", 0.0, 0.3333, 0.4099], ["C", 1.0, 0.5, 0.3971], ["C", 0.1667, 0.8333, 0.3971], ["C", 0.0, 0.0, 0.3971], ["C", 0.1667, 0.3333, 0.3971], ["C", 0.3333, 0.6667, 0.3971], ["C", 0.3333, 0.1667, 0.3971], ["C", 0.5, 0.5, 0.3971], ["C", 0.6667, 0.8333, 0.3971], ["C", 0.5, 1.0, 0.3971], ["C", 0.6667, 0.3333, 0.3971], ["C", 0.8333, 0.6667, 0.3971], ["C", 0.8333, 0.1667, 0.3971], ["Si", 1.0, 0.5, 0.358], ["Si", 0.1667, 0.8333, 0.358], ["Si", 0.0, 0.0, 0.358], ["Si", 0.1667, 0.3333, 0.358], ["Si", 0.3333, 0.6667, 0.358], ["Si", 0.3333, 0.1667, 0.358], ["Si", 0.5, 0.5, 0.358], ["Si", 0.6667, 0.8333, 0.358], ["Si", 0.5, 1.0, 0.358], ["Si", 0.6667, 0.3333, 0.358], ["Si", 0.8333, 0.6667, 0.358], ["Si", 0.8333, 0.1667, 0.358], ["C", 0.1667, 0.6667, 0.3449], ["C", 0.3333, 0.0, 0.3449], ["C", 0.1667, 0.1667, 0.3449], ["C", 0.3333, 0.5, 0.3449], ["C", 0.5, 0.8333, 0.3449], ["C", 0.5, 0.3333, 0.3449], ["C", 0.6667, 0.6667, 0.3449], ["C", 0.8333, 0.0, 0.3449], ["C", 0.6667, 0.1667, 0.3449], ["C", 0.8333, 0.5, 0.3449], ["C", 0.0, 0.8333, 0.3449], ["C", 0.0, 0.3333, 0.3449], ["H", 0.1667, 0.6667, 0.3228], ["H", 0.3333, 0.0, 0.3228], ["H", 0.1667, 0.1667, 0.3228], ["H", 0.3333, 0.5, 0.3228], ["H", 0.5, 0.8333, 0.3228], ["H", 0.5, 0.3333, 0.3228], ["H", 0.6667, 0.6667, 0.3228], ["H", 0.8333, 0.0, 0.3228], ["H", 0.6667, 0.1667, 0.3228], ["H", 0.8333, 0.5, 0.3228], ["H", 0.0, 0.8333, 0.3228], ["H", 0.0, 0.3333, 0.3228], ["Si", 0.003, 0.503, 0.9998], ["Si", 0.1668, 0.8361, 0.9992], ["Si", 0.0004, 0.9984, 0.9979], ["Si", 0.165, 0.3352, 0.9998], ["Si", 0.334, 0.674, 0.9998], ["Si", 0.3383, 0.1739, 0.9994], ["Si", 0.4987, 0.5022, 0.0005], ["Si", 0.6642, 0.8339, 0.9996], ["Si", 0.5023, 0.0099, 0.9998], ["Si", 0.6692, 0.34, 0.0014], ["Si", 0.8349, 0.6695, 0.0009], ["Si", 0.8384, 0.175, 0.9972], ["C", 0.1673, 0.6708, 0.0131], ["C", 0.3335, 0.0042, 0.0127], ["C", 0.1669, 0.168, 0.0118], ["C", 0.3315, 0.504, 0.0128], ["C", 0.5018, 0.84, 0.0127], ["C", 0.5013, 0.3376, 0.0141], ["C", 0.6663, 0.6695, 0.0131], ["C", 0.8338, 0.0032, 0.0107], ["C", 0.671, 0.1712, 0.0125], ["C", 0.837, 0.5041, 0.0135], ["C", 0.0021, 0.8363, 0.0133], ["C", 0.0006, 0.3353, 0.0132], ["Si", 0.1666, 0.6673, 0.0518], ["Si", 0.3331, 0.0007, 0.0517], ["Si", 0.1665, 0.1665, 0.0513], ["Si", 0.3325, 0.5006, 0.0517], ["Si", 0.5005, 0.8347, 0.0518], ["Si", 0.4999, 0.3338, 0.0523], ["Si", 0.6665, 0.6672, 0.0519], ["Si", 0.8335, 0.0009, 0.0509], ["Si", 0.6678, 0.1671, 0.0516], ["Si", 0.8343, 0.5008, 0.0521], ["Si", 0.0009, 0.8342, 0.0518], ["Si", 0.9999, 0.3333, 0.0518], ["C", 0.1667, 0.5, 0.0649], ["C", 0.3333, 0.8333, 0.0649], ["C", 0.1667, 1.0, 0.0649], ["C", 0.3333, 0.3333, 0.0649], ["C", 0.5, 0.6667, 0.0649], ["C", 0.5, 0.1667, 0.0649], ["C", 0.6667, 0.5, 0.0649], ["C", 0.8333, 0.8333, 0.0649], ["C", 0.6667, 1.0, 0.0649], ["C", 0.8333, 0.3333, 0.0649], ["C", 0.0, 0.6667, 0.0649], ["C", 0.0, 0.1667, 0.0649], ["Si", 0.1667, 0.5, 0.104], ["Si", 0.3333, 0.8333, 0.104], ["Si", 0.1667, 1.0, 0.104], ["Si", 0.3333, 0.3333, 0.104], ["Si", 0.5, 0.6667, 0.104], ["Si", 0.5, 0.1667, 0.104], ["Si", 0.6667, 0.5, 0.104], ["Si", 0.8333, 0.8333, 0.104], ["Si", 0.6667, 1.0, 0.104], ["Si", 0.8333, 0.3333, 0.104], ["Si", 0.0, 0.6667, 0.104], ["Si", 0.0, 0.1667, 0.104], ["C", 0.1667, 0.6667, 0.117], ["C", 0.3333, 0.0, 0.117], ["C", 0.1667, 0.1667, 0.117], ["C", 0.3333, 0.5, 0.117], ["C", 0.5, 0.8333, 0.117], ["C", 0.5, 0.3333, 0.117], ["C", 0.6667, 0.6667, 0.117], ["C", 0.8333, 0.0, 0.117], ["C", 0.6667, 0.1667, 0.117], ["C", 0.8333, 0.5, 0.117], ["C", 0.0, 0.8333, 0.117], ["C", 0.0, 0.3333, 0.117], ["Si", 0.1667, 0.6667, 0.156], ["Si", 0.3333, 0.0, 0.156], ["Si", 0.1667, 0.1667, 0.156], ["Si", 0.3333, 0.5, 0.156], ["Si", 0.5, 0.8333, 0.156], ["Si", 0.5, 0.3333, 0.156], ["Si", 0.6667, 0.6667, 0.156], ["Si", 0.8333, 0.0, 0.156], ["Si", 0.6667, 0.1667, 0.156], ["Si", 0.8333, 0.5, 0.156], ["Si", 0.0, 0.8333, 0.156], ["Si", 0.0, 0.3333, 0.156], ["C", 1.0, 0.5, 0.1689], ["C", 0.1667, 0.8333, 0.1689], ["C", 0.0, 0.0, 0.1689], ["C", 0.1667, 0.3333, 0.1689], ["C", 0.3333, 0.6667, 0.1689], ["C", 0.3333, 0.1667, 0.1689], ["C", 0.5, 0.5, 0.1689], ["C", 0.6667, 0.8333, 0.1689], ["C", 0.5, 1.0, 0.1689], ["C", 0.6667, 0.3333, 0.1689], ["C", 0.8333, 0.6667, 0.1689], ["C", 0.8333, 0.1667, 0.1689], ["Si", 1.0, 0.5, 0.208], ["Si", 0.1667, 0.8333, 0.208], ["Si", 0.0, 0.0, 0.208], ["Si", 0.1667, 0.3333, 0.208], ["Si", 0.3333, 0.6667, 0.208], ["Si", 0.3333, 0.1667, 0.208], ["Si", 0.5, 0.5, 0.208], ["Si", 0.6667, 0.8333, 0.208], ["Si", 0.5, 1.0, 0.208], ["Si", 0.6667, 0.3333, 0.208], ["Si", 0.8333, 0.6667, 0.208], ["Si", 0.8333, 0.1667, 0.208], ["C", 0.1667, 0.6667, 0.221], ["C", 0.3333, 0.0, 0.221], ["C", 0.1667, 0.1667, 0.221], ["C", 0.3333, 0.5, 0.221], ["C", 0.5, 0.8333, 0.221], ["C", 0.5, 0.3333, 0.221], ["C", 0.6667, 0.6667, 0.221], ["C", 0.8333, 0.0, 0.221], ["C", 0.6667, 0.1667, 0.221], ["C", 0.8333, 0.5, 0.221], ["C", 0.0, 0.8333, 0.221], ["C", 0.0, 0.3333, 0.221], ["H", 0.1667, 0.6667, 0.2431], ["H", 0.3333, 0.0, 0.2431], ["H", 0.1667, 0.1667, 0.2431], ["H", 0.3333, 0.5, 0.2431], ["H", 0.5, 0.8333, 0.2431], ["H", 0.5, 0.3333, 0.2431], ["H", 0.6667, 0.6667, 0.2431], ["H", 0.8333, 0.0, 0.2431], ["H", 0.6667, 0.1667, 0.2431], ["H", 0.8333, 0.5, 0.2431], ["H", 0.0, 0.8333, 0.2431], ["H", 0.0, 0.3333, 0.2431], ["O", 0.3081, 0.8162, 0.6478], ["O", 0.0729, 0.8268, 0.7927], ["P", 0.1595, 0.9523, 0.685], ["O", 0.7489, 0.3357, 0.9152], ["P", 0.2372, 0.4319, 0.8332], ["O", 0.1746, 0.9805, 0.6538], ["O", 0.3874, 0.5911, 0.8761], ["Hf", 0.0825, 0.1371, 0.7316], ["O", 0.6507, 0.3372, 0.5995], ["O", 0.1321, 0.3428, 0.8047], ["O", 0.2635, 0.3137, 0.8461], ["O", 0.9496, 0.6229, 0.6419], ["O", 0.1555, 0.1225, 0.805], ["O", 0.1679, 0.3594, 0.5987], ["P", 0.8596, 0.4914, 0.9041], ["O", 0.3042, 0.0479, 0.6997], ["O", 0.1693, 0.5573, 0.6911], ["O", 0.2505, 0.2641, 0.7053], ["O", 0.2532, 0.4664, 0.9208], ["Hf", 0.4239, 0.2573, 0.6869], ["Hf", 0.2302, 0.4057, 0.6799], ["O", 0.8461, 0.6152, 0.9165], ["O", 0.1032, 0.8955, 0.9115], ["O", 0.0063, 0.5064, 0.9117], ["P", 0.8194, 0.3539, 0.7713], ["O", 0.8027, 0.7096, 0.6987], ["Hf", 0.3452, 0.3506, 0.9408], ["O", 0.8393, 0.4965, 0.8729], ["O", 0.4697, 0.1811, 0.6498], ["P", 0.8244, 0.0019, 0.6135], ["O", 0.2614, 0.0718, 0.8747], ["O", 0.8379, 0.6752, 0.9679], ["O", 0.5933, 0.3827, 0.7062], ["O", 0.7587, 0.2072, 0.7595], ["P", 0.4943, 0.6632, 0.718], ["O", 0.0141, 0.4973, 0.9666], ["Hf", 0.9112, 0.4627, 0.8368], ["O", 0.4261, 0.5544, 0.6933], ["O", 0.8592, 0.6217, 0.8212], ["P", 0.1275, 0.2212, 0.7853], ["O", 0.4816, 0.4886, 0.5983], ["O", 0.8107, 0.0037, 0.6436], ["O", 0.5694, 0.9192, 0.9264], ["P", 0.0148, 0.7459, 0.821], ["O", 0.4975, 0.3456, 0.9196], ["Hf", 0.338, 0.9888, 0.6278], ["O", 0.3568, 0.195, 0.9659], ["O", 0.0175, 0.2552, 0.6707], ["P", 0.1735, 0.4986, 0.6101], ["O", 0.4949, 0.026, 0.9659], ["O", 0.8304, 0.1394, 0.5993], ["O", 0.609, 0.8061, 0.7021], ["Hf", 0.7432, 0.5537, 0.7278], ["O", 0.3077, 0.6353, 0.5981], ["O", 0.5798, 0.6126, 0.7358], ["O", 0.8381, 0.7856, 0.646], ["P", 0.9192, 0.2286, 0.6966], ["O", 0.2074, 0.1616, 0.918], ["O", 0.2368, 0.2803, 0.7618], ["Hf", 0.1355, 0.0907, 0.8453], ["O", 0.9636, 0.004, 0.6006], ["O", 0.3712, 0.6698, 0.7324], ["P", 0.8254, 0.6487, 0.6345], ["O", 0.3444, 0.1706, 0.6002], ["O", 0.9874, 0.4544, 0.7656], ["O", 0.0819, 0.3996, 0.8534], ["O", 0.1152, 0.7948, 0.6911], ["O", 0.8831, 0.0725, 0.7081], ["Hf", 0.3409, 0.8515, 0.9422], ["O", 0.3681, 0.0408, 0.9186], ["Hf", 0.9249, 0.8101, 0.9373], ["O", 0.1733, 0.8364, 0.9652], ["O", 0.7962, 0.2507, 0.6926], ["O", 0.6479, 0.8165, 0.9654], ["O", 0.3032, 0.7172, 0.9101], ["O", 0.6924, 0.8652, 0.5994], ["O", 0.0966, 0.6654, 0.8296], ["O", 0.7693, 0.8485, 0.9212], ["Hf", 0.8023, 0.8706, 0.684], ["O", 0.927, 0.5445, 0.7166], ["Hf", 0.0983, 0.5643, 0.7321], ["O", 0.488, 0.9982, 0.6001], ["Hf", 0.13, 0.6663, 0.6634], ["O", 0.8581, 0.1986, 0.9636], ["O", 0.9785, 0.251, 0.9], ["P", 0.9599, 0.2494, 0.8689], ["O", 0.1593, 0.33, 0.9655], ["O", 0.0356, 0.4985, 0.5989], ["O", 0.8317, 0.6664, 0.6015], ["O", 0.1794, 0.8569, 0.5996], ["Hf", 0.5631, 0.2277, 0.9369], ["Hf", 0.5018, 0.3524, 0.6251], ["O", 0.1439, 0.7593, 0.7494], ["O", 0.044, 0.3217, 0.7193], ["P", 0.2341, 0.046, 0.9057], ["P", 0.0496, 0.8202, 0.7596], ["O", 0.8906, 0.7318, 0.7543], ["O", 0.1785, 0.5044, 0.6407], ["O", 0.9767, 0.123, 0.8575], ["O", 0.4821, 0.4948, 0.9676], ["O", 0.5062, 0.6638, 0.9232], ["O", 0.6812, 0.5177, 0.6421], ["O", 0.8164, 0.3524, 0.8042], ["O", 0.7397, 0.4338, 0.7621], ["O", 0.8288, 0.2514, 0.8582], ["P", 0.3566, 0.6099, 0.9047], ["P", 0.6256, 0.8196, 0.9336], ["O", 0.6679, 0.3431, 0.9684], ["O", 0.0431, 0.8722, 0.8402], ["O", 0.9933, 0.976, 0.9647], ["O", 0.3424, 0.7031, 0.9667], ["O", 0.0408, 0.9824, 0.6959], ["Hf", 0.0136, 0.3584, 0.939], ["O", 0.9836, 0.1345, 0.7702], ["O", 0.3628, 0.3546, 0.6553], ["O", 0.1111, 0.9772, 0.7503]]}, "structure_after_r2scan": {"lattice_angstrom": [[9.228, 5.328, 0.0], [-9.228, 5.328, 0.0], [0.0, 0.0, 48.421]], "sites_fractional": [["Si", 0.0021, 0.4994, 0.5648], ["Si", 0.1686, 0.8373, 0.5667], ["Si", 0.9951, 0.9984, 0.5663], ["Si", 0.167, 0.3337, 0.5645], ["Si", 0.3307, 0.6631, 0.5645], ["Si", 0.3358, 0.1645, 0.5664], ["Si", 0.4968, 0.4958, 0.5657], ["Si", 0.6686, 0.8342, 0.5657], ["Si", 0.4971, 0.9982, 0.5674], ["Si", 0.6647, 0.3307, 0.5663], ["Si", 0.8334, 0.6639, 0.5678], ["Si", 0.8306, 0.1617, 0.5653], ["C", 0.1663, 0.668, 0.5527], ["C", 0.3338, 0.9995, 0.5524], ["C", 0.1655, 0.1648, 0.5546], ["C", 0.3323, 0.4986, 0.5518], ["C", 0.4995, 0.8309, 0.5542], ["C", 0.4992, 0.3316, 0.5522], ["C", 0.6672, 0.6656, 0.5544], ["C", 0.8323, 0.9984, 0.5517], ["C", 0.6659, 0.164, 0.5536], ["C", 0.8347, 0.4994, 0.554], ["C", 0.9978, 0.8325, 0.5544], ["C", 0.9976, 0.33, 0.5528], ["Si", 0.1666, 0.6675, 0.5139], ["Si", 0.3339, 0.0003, 0.5141], ["Si", 0.1666, 0.1661, 0.5144], ["Si", 0.3333, 0.4996, 0.5134], ["Si", 0.4998, 0.8329, 0.5144], ["Si", 0.4997, 0.3325, 0.514], ["Si", 0.6671, 0.6666, 0.5146], ["Si", 0.8331, 0.9995, 0.5135], ["Si", 0.666, 0.166, 0.5144], ["Si", 0.8336, 0.5002, 0.5144], ["Si", 0.9993, 0.8331, 0.5146], ["Si", 0.999, 0.3324, 0.5137], ["C", 0.1667, 0.5, 0.5011], ["C", 0.3333, 0.8333, 0.5011], ["C", 0.1667, 1.0, 0.5011], ["C", 0.3333, 0.3333, 0.5011], ["C", 0.5, 0.6667, 0.5011], ["C", 0.5, 0.1667, 0.5011], ["C", 0.6667, 0.5, 0.5011], ["C", 0.8333, 0.8333, 0.5011], ["C", 0.6667, 1.0, 0.5011], ["C", 0.8333, 0.3333, 0.5011], ["C", 0.0, 0.6667, 0.5011], ["C", 0.0, 0.1667, 0.5011], ["Si", 0.1667, 0.5, 0.462], ["Si", 0.3333, 0.8333, 0.462], ["Si", 0.1667, 1.0, 0.462], ["Si", 0.3333, 0.3333, 0.462], ["Si", 0.5, 0.6667, 0.462], ["Si", 0.5, 0.1667, 0.462], ["Si", 0.6667, 0.5, 0.462], ["Si", 0.8333, 0.8333, 0.462], ["Si", 0.6667, 1.0, 0.462], ["Si", 0.8333, 0.3333, 0.462], ["Si", 0.0, 0.6667, 0.462], ["Si", 0.0, 0.1667, 0.462], ["C", 0.1667, 0.6667, 0.4489], ["C", 0.3333, 0.0, 0.4489], ["C", 0.1667, 0.1667, 0.4489], ["C", 0.3333, 0.5, 0.4489], ["C", 0.5, 0.8333, 0.4489], ["C", 0.5, 0.3333, 0.4489], ["C", 0.6667, 0.6667, 0.4489], ["C", 0.8333, 0.0, 0.4489], ["C", 0.6667, 0.1667, 0.4489], ["C", 0.8333, 0.5, 0.4489], ["C", 0.0, 0.8333, 0.4489], ["C", 0.0, 0.3333, 0.4489], ["Si", 0.1667, 0.6667, 0.4099], ["Si", 0.3333, 0.0, 0.4099], ["Si", 0.1667, 0.1667, 0.4099], ["Si", 0.3333, 0.5, 0.4099], ["Si", 0.5, 0.8333, 0.4099], ["Si", 0.5, 0.3333, 0.4099], ["Si", 0.6667, 0.6667, 0.4099], ["Si", 0.8333, 0.0, 0.4099], ["Si", 0.6667, 0.1667, 0.4099], ["Si", 0.8333, 0.5, 0.4099], ["Si", 0.0, 0.8333, 0.4099], ["Si", 0.0, 0.3333, 0.4099], ["C", 1.0, 0.5, 0.3971], ["C", 0.1667, 0.8333, 0.3971], ["C", 0.0, 0.0, 0.3971], ["C", 0.1667, 0.3333, 0.3971], ["C", 0.3333, 0.6667, 0.3971], ["C", 0.3333, 0.1667, 0.3971], ["C", 0.5, 0.5, 0.3971], ["C", 0.6667, 0.8333, 0.3971], ["C", 0.5, 1.0, 0.3971], ["C", 0.6667, 0.3333, 0.3971], ["C", 0.8333, 0.6667, 0.3971], ["C", 0.8333, 0.1667, 0.3971], ["Si", 1.0, 0.5, 0.358], ["Si", 0.1667, 0.8333, 0.358], ["Si", 0.0, 0.0, 0.358], ["Si", 0.1667, 0.3333, 0.358], ["Si", 0.3333, 0.6667, 0.358], ["Si", 0.3333, 0.1667, 0.358], ["Si", 0.5, 0.5, 0.358], ["Si", 0.6667, 0.8333, 0.358], ["Si", 0.5, 1.0, 0.358], ["Si", 0.6667, 0.3333, 0.358], ["Si", 0.8333, 0.6667, 0.358], ["Si", 0.8333, 0.1667, 0.358], ["C", 0.1667, 0.6667, 0.3449], ["C", 0.3333, 0.0, 0.3449], ["C", 0.1667, 0.1667, 0.3449], ["C", 0.3333, 0.5, 0.3449], ["C", 0.5, 0.8333, 0.3449], ["C", 0.5, 0.3333, 0.3449], ["C", 0.6667, 0.6667, 0.3449], ["C", 0.8333, 0.0, 0.3449], ["C", 0.6667, 0.1667, 0.3449], ["C", 0.8333, 0.5, 0.3449], ["C", 0.0, 0.8333, 0.3449], ["C", 0.0, 0.3333, 0.3449], ["H", 0.1667, 0.6667, 0.3228], ["H", 0.3333, 0.0, 0.3228], ["H", 0.1667, 0.1667, 0.3228], ["H", 0.3333, 0.5, 0.3228], ["H", 0.5, 0.8333, 0.3228], ["H", 0.5, 0.3333, 0.3228], ["H", 0.6667, 0.6667, 0.3228], ["H", 0.8333, 0.0, 0.3228], ["H", 0.6667, 0.1667, 0.3228], ["H", 0.8333, 0.5, 0.3228], ["H", 0.0, 0.8333, 0.3228], ["H", 0.0, 0.3333, 0.3228], ["Si", 0.003, 0.5006, 0.9995], ["Si", 0.1673, 0.8342, 0.9992], ["Si", 0.0004, 0.9964, 0.9978], ["Si", 0.1652, 0.3328, 0.9996], ["Si", 0.3345, 0.6718, 0.9999], ["Si", 0.3375, 0.1712, 0.9995], ["Si", 0.4988, 0.5, 0.0004], ["Si", 0.6641, 0.8315, 0.9995], ["Si", 0.5021, 0.0071, 0.9999], ["Si", 0.6687, 0.3375, 0.0014], ["Si", 0.8345, 0.6672, 0.0007], ["Si", 0.8379, 0.1724, 0.9973], ["C", 0.1665, 0.6678, 0.0131], ["C", 0.3329, 0.0017, 0.0127], ["C", 0.1659, 0.1653, 0.0119], ["C", 0.331, 0.5016, 0.0127], ["C", 0.5018, 0.8376, 0.0127], ["C", 0.5006, 0.335, 0.0141], ["C", 0.6657, 0.667, 0.013], ["C", 0.833, 0.0003, 0.0107], ["C", 0.67, 0.1687, 0.0126], ["C", 0.8364, 0.5015, 0.0133], ["C", 0.0014, 0.8335, 0.0132], ["C", 0.0004, 0.3328, 0.0131], ["Si", 0.1667, 0.6671, 0.0517], ["Si", 0.3333, 0.0006, 0.0516], ["Si", 0.1666, 0.1663, 0.0512], ["Si", 0.3327, 0.5005, 0.0516], ["Si", 0.5008, 0.8346, 0.0517], ["Si", 0.5002, 0.3338, 0.0522], ["Si", 0.6667, 0.667, 0.0518], ["Si", 0.8337, 0.0007, 0.0508], ["Si", 0.668, 0.167, 0.0516], ["Si", 0.8347, 0.5007, 0.0519], ["Si", 0.0011, 0.8341, 0.0517], ["Si", 0.0002, 0.3334, 0.0517], ["C", 0.1667, 0.5, 0.0649], ["C", 0.3333, 0.8333, 0.0649], ["C", 0.1667, 1.0, 0.0649], ["C", 0.3333, 0.3333, 0.0649], ["C", 0.5, 0.6667, 0.0649], ["C", 0.5, 0.1667, 0.0649], ["C", 0.6667, 0.5, 0.0649], ["C", 0.8333, 0.8333, 0.0649], ["C", 0.6667, 1.0, 0.0649], ["C", 0.8333, 0.3333, 0.0649], ["C", 0.0, 0.6667, 0.0649], ["C", 0.0, 0.1667, 0.0649], ["Si", 0.1667, 0.5, 0.104], ["Si", 0.3333, 0.8333, 0.104], ["Si", 0.1667, 1.0, 0.104], ["Si", 0.3333, 0.3333, 0.104], ["Si", 0.5, 0.6667, 0.104], ["Si", 0.5, 0.1667, 0.104], ["Si", 0.6667, 0.5, 0.104], ["Si", 0.8333, 0.8333, 0.104], ["Si", 0.6667, 1.0, 0.104], ["Si", 0.8333, 0.3333, 0.104], ["Si", 0.0, 0.6667, 0.104], ["Si", 0.0, 0.1667, 0.104], ["C", 0.1667, 0.6667, 0.117], ["C", 0.3333, 0.0, 0.117], ["C", 0.1667, 0.1667, 0.117], ["C", 0.3333, 0.5, 0.117], ["C", 0.5, 0.8333, 0.117], ["C", 0.5, 0.3333, 0.117], ["C", 0.6667, 0.6667, 0.117], ["C", 0.8333, 0.0, 0.117], ["C", 0.6667, 0.1667, 0.117], ["C", 0.8333, 0.5, 0.117], ["C", 0.0, 0.8333, 0.117], ["C", 0.0, 0.3333, 0.117], ["Si", 0.1667, 0.6667, 0.156], ["Si", 0.3333, 0.0, 0.156], ["Si", 0.1667, 0.1667, 0.156], ["Si", 0.3333, 0.5, 0.156], ["Si", 0.5, 0.8333, 0.156], ["Si", 0.5, 0.3333, 0.156], ["Si", 0.6667, 0.6667, 0.156], ["Si", 0.8333, 0.0, 0.156], ["Si", 0.6667, 0.1667, 0.156], ["Si", 0.8333, 0.5, 0.156], ["Si", 0.0, 0.8333, 0.156], ["Si", 0.0, 0.3333, 0.156], ["C", 1.0, 0.5, 0.1689], ["C", 0.1667, 0.8333, 0.1689], ["C", 0.0, 0.0, 0.1689], ["C", 0.1667, 0.3333, 0.1689], ["C", 0.3333, 0.6667, 0.1689], ["C", 0.3333, 0.1667, 0.1689], ["C", 0.5, 0.5, 0.1689], ["C", 0.6667, 0.8333, 0.1689], ["C", 0.5, 1.0, 0.1689], ["C", 0.6667, 0.3333, 0.1689], ["C", 0.8333, 0.6667, 0.1689], ["C", 0.8333, 0.1667, 0.1689], ["Si", 1.0, 0.5, 0.208], ["Si", 0.1667, 0.8333, 0.208], ["Si", 0.0, 0.0, 0.208], ["Si", 0.1667, 0.3333, 0.208], ["Si", 0.3333, 0.6667, 0.208], ["Si", 0.3333, 0.1667, 0.208], ["Si", 0.5, 0.5, 0.208], ["Si", 0.6667, 0.8333, 0.208], ["Si", 0.5, 1.0, 0.208], ["Si", 0.6667, 0.3333, 0.208], ["Si", 0.8333, 0.6667, 0.208], ["Si", 0.8333, 0.1667, 0.208], ["C", 0.1667, 0.6667, 0.221], ["C", 0.3333, 0.0, 0.221], ["C", 0.1667, 0.1667, 0.221], ["C", 0.3333, 0.5, 0.221], ["C", 0.5, 0.8333, 0.221], ["C", 0.5, 0.3333, 0.221], ["C", 0.6667, 0.6667, 0.221], ["C", 0.8333, 0.0, 0.221], ["C", 0.6667, 0.1667, 0.221], ["C", 0.8333, 0.5, 0.221], ["C", 0.0, 0.8333, 0.221], ["C", 0.0, 0.3333, 0.221], ["H", 0.1667, 0.6667, 0.2431], ["H", 0.3333, 0.0, 0.2431], ["H", 0.1667, 0.1667, 0.2431], ["H", 0.3333, 0.5, 0.2431], ["H", 0.5, 0.8333, 0.2431], ["H", 0.5, 0.3333, 0.2431], ["H", 0.6667, 0.6667, 0.2431], ["H", 0.8333, 0.0, 0.2431], ["H", 0.6667, 0.1667, 0.2431], ["H", 0.8333, 0.5, 0.2431], ["H", 0.0, 0.8333, 0.2431], ["H", 0.0, 0.3333, 0.2431], ["O", 0.2819, 0.7971, 0.649], ["O", 0.0978, 0.8063, 0.792], ["P", 0.1767, 0.9582, 0.6849], ["O", 0.7619, 0.333, 0.9161], ["P", 0.249, 0.4153, 0.8347], ["O", 0.185, 0.9909, 0.6542], ["O", 0.3852, 0.5801, 0.8761], ["Hf", 0.107, 0.1281, 0.732], ["O", 0.6579, 0.3323, 0.5991], ["O", 0.1507, 0.3258, 0.8052], ["O", 0.2671, 0.2936, 0.8483], ["O", 0.9482, 0.6139, 0.6438], ["O", 0.1759, 0.1066, 0.8056], ["O", 0.166, 0.3585, 0.5991], ["P", 0.8698, 0.4877, 0.904], ["O", 0.3206, 0.0554, 0.6998], ["O", 0.2181, 0.5652, 0.6916], ["O", 0.2629, 0.2622, 0.7044], ["O", 0.2554, 0.4609, 0.9211], ["Hf", 0.4433, 0.2616, 0.6854], ["Hf", 0.2498, 0.4026, 0.6775], ["O", 0.8551, 0.6113, 0.9159], ["O", 0.1098, 0.8877, 0.9123], ["O", 0.017, 0.5035, 0.9111], ["P", 0.8597, 0.3516, 0.7705], ["O", 0.8322, 0.7074, 0.6977], ["Hf", 0.3478, 0.3438, 0.9405], ["O", 0.848, 0.4867, 0.8727], ["O", 0.476, 0.175, 0.6496], ["P", 0.8285, 0.0004, 0.6135], ["O", 0.2645, 0.0537, 0.8744], ["O", 0.8368, 0.6714, 0.9677], ["O", 0.6254, 0.3762, 0.7031], ["O", 0.8073, 0.2041, 0.7578], ["P", 0.5214, 0.6376, 0.7178], ["O", 0.0134, 0.4919, 0.9663], ["Hf", 0.9215, 0.4474, 0.8373], ["O", 0.4555, 0.5308, 0.693], ["O", 0.8745, 0.603, 0.8187], ["P", 0.1492, 0.2059, 0.7861], ["O", 0.4827, 0.4826, 0.5986], ["O", 0.8214, 0.0029, 0.644], ["O", 0.5723, 0.9163, 0.9264], ["P", 0.03, 0.7283, 0.8202], ["O", 0.5047, 0.3407, 0.9204], ["Hf", 0.3333, 0.972, 0.6277], ["O", 0.3529, 0.1889, 0.966], ["O", 0.0271, 0.2607, 0.6745], ["P", 0.1684, 0.4963, 0.6105], ["O", 0.4949, 0.0198, 0.966], ["O", 0.8319, 0.1369, 0.5998], ["O", 0.6277, 0.7872, 0.7033], ["Hf", 0.7806, 0.5439, 0.7235], ["O", 0.304, 0.6325, 0.5989], ["O", 0.6136, 0.593, 0.735], ["O", 0.8395, 0.7781, 0.646], ["P", 0.938, 0.2266, 0.7017], ["O", 0.2131, 0.1555, 0.9166], ["O", 0.2597, 0.265, 0.7626], ["Hf", 0.1388, 0.0712, 0.8456], ["O", 0.9664, 0.0018, 0.6007], ["O", 0.3949, 0.6347, 0.7338], ["P", 0.8263, 0.6397, 0.6344], ["O", 0.3449, 0.1634, 0.6], ["O", 0.0231, 0.4608, 0.7658], ["O", 0.0859, 0.3812, 0.8531], ["O", 0.132, 0.8038, 0.6922], ["O", 0.8996, 0.0687, 0.7109], ["Hf", 0.3408, 0.8455, 0.9421], ["O", 0.3746, 0.0371, 0.9187], ["Hf", 0.9275, 0.8058, 0.9374], ["O", 0.1735, 0.8324, 0.9652], ["O", 0.8116, 0.2478, 0.6998], ["O", 0.6467, 0.8108, 0.9654], ["O", 0.306, 0.7123, 0.9099], ["O", 0.695, 0.8633, 0.6], ["O", 0.1087, 0.6486, 0.8311], ["O", 0.7714, 0.8436, 0.9215], ["Hf", 0.822, 0.8664, 0.6837], ["O", 0.9859, 0.5486, 0.7105], ["Hf", 0.1514, 0.5605, 0.7322], ["O", 0.4866, 0.9904, 0.6004], ["Hf", 0.1149, 0.6437, 0.669], ["O", 0.8554, 0.1932, 0.9637], ["O", 0.9805, 0.2386, 0.9], ["P", 0.9635, 0.2324, 0.8689], ["O", 0.1586, 0.324, 0.9654], ["O", 0.0316, 0.4964, 0.5992], ["O", 0.8377, 0.6598, 0.6018], ["O", 0.1771, 0.8523, 0.5996], ["Hf", 0.5707, 0.2221, 0.9368], ["Hf", 0.506, 0.3409, 0.6229], ["O", 0.1839, 0.7531, 0.7487], ["O", 0.0639, 0.3185, 0.7235], ["P", 0.2394, 0.0376, 0.9057], ["P", 0.0808, 0.8042, 0.7587], ["O", 0.9235, 0.703, 0.7528], ["O", 0.1688, 0.4946, 0.6413], ["O", 0.9797, 0.1046, 0.858], ["O", 0.4809, 0.489, 0.9675], ["O", 0.5082, 0.6596, 0.9229], ["O", 0.6805, 0.5108, 0.6418], ["O", 0.8421, 0.3391, 0.8025], ["O", 0.7691, 0.4122, 0.7579], ["O", 0.8331, 0.236, 0.8578], ["P", 0.3573, 0.6034, 0.9046], ["P", 0.6268, 0.815, 0.9335], ["O", 0.6671, 0.3383, 0.9684], ["O", 0.0494, 0.8533, 0.8387], ["O", 0.9943, 0.9722, 0.9646], ["O", 0.3418, 0.6988, 0.9667], ["O", 0.0549, 0.9839, 0.6964], ["Hf", 0.0131, 0.3517, 0.939], ["O", 0.0055, 0.12, 0.7708], ["O", 0.3702, 0.3484, 0.6535], ["O", 0.1288, 0.959, 0.7499]]}, "definitions": "The barrier for holes is the channel's valence edge less the insulator's, and that for electrons is the insulator's conduction edge less the channel's. By our own rule, the glass's valence edge passes over one filled level for every 20 anions, which in oxides usually puts it 0.2 to 0.7 eV under the highest, and with nitrogen can put it further. Its conduction edge passes over up to as many empty levels that are spread over fewer than ten atoms.", "run_times": ["r²SCAN and HSE06 on the channel's crystal (8 atoms): 8 s on 16 vCPUs (Intel Xeon).", "melt, quench and vibrations of the glass with PET-MAD, 6 runs (104 atoms): 1,494 to 1,848 s each on 4 vCPUs (AMD EPYC).", "r²SCAN relaxation of the glass in the DFT code, 6 runs (104 atoms): 165 to 645 s each on 16 vCPUs (AMD EPYC, Intel Xeon).", "levels of the glass in the DFT code, once with HSE06 and twice with dielectric-dependent PBE0, 6 runs (104 atoms): 415 to 674 s each on 16 vCPUs (AMD EPYC, Intel Xeon).", "melt and quench of the insulator on the channel with PET-MAD, 10 runs (284 atoms): 858 to 2,863 s each on 16 vCPUs (AMD EPYC, Intel Xeon).", "r²SCAN relaxation of the stack in the DFT code, 10 runs (380 atoms): 265 to 734 s each on 16 vCPUs (AMD EPYC, Intel Xeon)."]}